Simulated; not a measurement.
{"formula": "Rb3SmDy2Se6", "space_group": "C2/m", "property": "band gap", "method": {"name": "HSE06, without phonons or spin–orbit coupling", "program": "our DFT code", "known_error": "In our tests on six semiconductors with 4f electrons in the core, HSE06's gap was narrower than the measured one, mostly an edge of absorption, by 0.35 eV on average and by up to 0.6."}, "notes": ["HSE06's band edges were sought on its k-mesh, at points where the ground state's bands lie at or near their edges, and where its own levels pointed to a narrower gap. So a place that symmetry doesn't fix is usually taken from those bands, and is only rough.", "Real 4f levels can lie within the gap, and absorb light below it.", "Coordinates of k are in the reciprocal axes of the conventional cell.", "The remaining notes are on the crystal's structure and ground state.", "Sm and Dy are calculated as trivalent, with their 4f electrons held in the core, so those moments and levels are left out. Their PAW files are pslibrary's, regenerated with an added f projector that was set by agreement with VASP.", "Sm's empty 4f level may really lie below the conduction band, and narrow the gap."], "structure": {"cell": {"a": 7.305, "b": 12.651, "c": 8.266, "beta": 107.14}, "sites": [["Rb", "2a", 0, 0, 0], ["Rb", "4g", 0, 0.3346, 0], ["Sm", "2d", 0, 0.5, 0.5], ["Dy", "4h", 0, 0.1668, 0.5], ["Se", "4i", 0.2276, 0, 0.6982], ["Se", "8j", 0.2355, 0.3308, 0.6987]], "relaxed_in": "r²SCAN+rVV10", "starting_structure": "a calculated one from the Alexandria database"}, "values": {"band_gap_eV": 2.68, "gap_type": "indirect", "valence_top_at": "Γ", "conduction_bottom_at": "zone-boundary point k = (0, 1, 0)", "least_direct_gap_eV": 3.18, "least_direct_gap_at": "near k = (0, 0.89, 0)"}, "ground_state": {"method": "r²SCAN+rVV10", "program": "our DFT code", "energy_above_hull_meV_per_atom": 1, "band_gap_eV": 2.21, "magnetic_order_without_4f_moments": "none"}, "run_times": {"this_property": ["Our DFT code, HSE06 single point with band energies (12 atoms, 30 k-points, bands at 5 k-points): 5.0 min on 16 vCPUs (Intel Xeon)."]}}